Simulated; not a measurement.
{"formula": "La2FeSn4", "space_group": "Amm2", "property": "Mössbauer parameters", "of": {"nucleus": "119Sn"}, "method": {"name": "r²SCAN", "program": "dft", "known_error": "In our tests its isomer shifts missed 27 measured ones by 0.12 mm/s on average, and its splittings were typically a quarter off, and too large for tin(II)."}, "notes": ["The parameters are for atoms at rest. Velocities are for the γ ray of 23.87 keV. The splitting has the sign of eQVzz, for the excited level's tabulated quadrupole moment Q of −132 mb (Stone, IAEA, INDC(NDS)-0833, 2021). A site's number counts its element's sites in the structure's order.", "The hyperfine field rests on the calculated magnetic order, leaves out its orbital and dipolar parts, and isn't given as a value. At Sb in Pd₂MnSb it was 15% too large (Phys. Rev. C 13, OSTI 7362589).", "The isomer shift is against CaSnO₃ or SnO₂, from the density at the nucleus by a straight line that is fitted to the measured shifts of 27 sites. How well it ranks similar crystals hasn't been tested.", "Spin–orbit coupling is left out, which can move the gradients at and beside Sn. In our tests it moved some heavy elements' by next to nothing, and Bi's in Bi₂Se₃ by over half.", "The gradients are those of the magnetic state, whose order, uneven filling of the orbitals or slight distortion can give a site a gradient or an asymmetry that the structure's symmetry forbids.", "The remaining notes are on the crystal's structure and ground state.", "r²SCAN puts the magnetic metals Cr, Fe and Co too low in energy beside many of their compounds, so one that has been made can seem unstable, most of all where that element is among its competing phases.", "r²SCAN can give a metal moments that are too large, or that the real one lacks, and can choose the wrong order."], "structure": {"cell": {"a": 4.614, "b": 4.668, "c": 17.598}, "sites": [["La", "2a", 0, 0, 0], ["La", "2b", 0.5, 0, 0.2095], ["Fe", "2a", 0, 0, 0.7991], ["Sn", "2a", 0, 0, 0.3638], ["Sn", "2a", 0, 0, 0.6527], ["Sn", "2b", 0.5, 0, 0.5463], ["Sn", "2b", 0.5, 0, 0.8619]], "relaxed_in": "r²SCAN", "starting_structure": "a calculated one from the Materials Project"}, "values": {"sites": {"Sn1": {"isomer_shift_mm_per_s": 2.05, "quadrupole_splitting_mm_per_s": -2.19, "Vzz_1e21_V_per_m2": 26.1, "asymmetry": 0.25, "Vzz_axis": "along a", "contact_hyperfine_field_T": null}, "Sn2": {"isomer_shift_mm_per_s": 1.89, "quadrupole_splitting_mm_per_s": 0.86, "Vzz_1e21_V_per_m2": -9.48, "asymmetry": 0.79, "Vzz_axis": "along b", "contact_hyperfine_field_T": null}, "Sn3": {"isomer_shift_mm_per_s": 2.23, "quadrupole_splitting_mm_per_s": 1.8, "Vzz_1e21_V_per_m2": -21.3, "asymmetry": 0.37, "Vzz_axis": "along b", "contact_hyperfine_field_T": null}, "Sn4": {"isomer_shift_mm_per_s": 2.05, "quadrupole_splitting_mm_per_s": -2.12, "Vzz_1e21_V_per_m2": 25.5, "asymmetry": 0.14, "Vzz_axis": "along b", "contact_hyperfine_field_T": null}}, "mean_isomer_shift_mm_per_s": 2.05}, "ground_state": {"method": "r²SCAN", "program": "dft", "energy_above_hull_meV_per_atom": 47, "magnetic_order": "antiferromagnetic"}, "notes_on_the_results": {"notes": ["At Sn1 the calculation gives a contact hyperfine field of size 0.2 T.", "At Sn2 the calculation gives a contact hyperfine field of size 6.8 T.", "At Sn3 the calculation gives a contact hyperfine field of size 3.5 T.", "At Sn4 the calculation gives a contact hyperfine field of size 6.5 T.", "By Löwdin's projections, Sn1's valence shell holds 1.45 s and 2.83 p electrons, of which the p orbital along the axis of Vzz holds 0.76 electrons, and the two across it 1.04 each on average; Sn3's valence shell holds 1.46 s and 2.72 p electrons, of which the p orbital along the axis of Vzz holds 1.10 electrons, and the two across it 0.81 each on average; Sn4's valence shell holds 1.45 s and 2.85 p electrons, of which the p orbital along the axis of Vzz holds 0.77 electrons, and the two across it 1.04 each on average. These counts move charge from anions to cations, so they compare only between sites with like neighbours, and to about 0.03 electron. In our tests such counts followed large changes of a gradient, but not always those of about 10%. In a few test crystals an s electron was worth about +3.6 mm/s of shift, and a p electron −0.4."]}, "run_times": {"this_property": ["r²SCAN single point with electric field gradients, 2 runs (14 atoms, spin-polarised): 84 s (252 k-points) and 2.1 min (490 k-points) on 16 vCPUs (AMD EPYC).", "r²SCAN single point (14 atoms, 288 k-points, spin-polarised): 98 s on 16 vCPUs (AMD EPYC).", "Together these used 83 vCPU-minutes."]}}